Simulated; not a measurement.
{"formula": "CeWO4Cl", "space_group": "Pc", "property": "a calculation that gave no result", "of": "relaxed structure and ground state", "method": {"name": "AM05", "program": "VASP 6.6.1", "in_general": "The crystal is relaxed with density functional theory in VASP, a plane-wave PAW code, using AM05, a GGA functional, with spin. DFT starts from a learned potential's guess (PET-MAD or PET-OMat) where that lies near the starting structure, and from the starting structure too where the guess goes far. A few collinear magnetic orders are tried wherever a moment survives, and the relaxation keeps the starting symmetry unless such an order lowers it. All this is at 0 K, for perfectly ordered crystals, without zero-point energy, spin–orbit coupling, a Hubbard U or long-range dispersion forces. VASP gives the energies, forces and stresses, and our own optimiser moves the atoms and the cell, with the stress corrected for the finite cutoff."}, "notes": ["Its times may leave out other runs that it had begun."], "structure": {"relaxed_in": null, "starting_structure": "a measured one from the Crystallography Open Database", "before_relaxation": {"space_group": "Pc", "cell": {"a": 19.606, "b": 5.895, "c": 7.801, "beta": 101.47}, "sites": [["Ce", "2a", 0, 0.0523, 0], ["Ce", "2a", 0.2076, 0.447, 0.8499], ["Ce", "2a", 0.5, 0.0542, 0.7458], ["Ce", "2a", 0.7077, 0.4475, 0.1028], ["W", "2a", 0.2817, 0.0029, 0.1087], ["W", "2a", 0.4254, 0.4984, 0.9294], ["W", "2a", 0.7819, 0.0014, 0.9141], ["W", "2a", 0.9262, 0.497, 0.7389], ["O", "2a", 0.2398, 0.276, 0.586], ["O", "2a", 0.2408, 0.2702, 0.1498], ["O", "2a", 0.2746, 0.0764, 0.8788], ["O", "2a", 0.335, 0.494, 0.9282], ["O", "2a", 0.3714, 0.008, 0.673], ["O", "2a", 0.4269, 0.4361, 0.705], ["O", "2a", 0.47, 0.243, 0.0193], ["O", "2a", 0.4741, 0.2338, 0.4542], ["O", "2a", 0.7403, 0.2711, 0.8424], ["O", "2a", 0.7413, 0.2776, 0.3952], ["O", "2a", 0.7705, 0.0649, 0.1379], ["O", "2a", 0.834, 0.487, 0.669], ["O", "2a", 0.8715, 0.028, 0.4291], ["O", "2a", 0.9343, 0.4565, 0.9679], ["O", "2a", 0.9731, 0.239, 0.2623], ["O", "2a", 0.9741, 0.2463, 0.7056], ["Cl", "2a", 0.0917, 0.4903, 0.0445], ["Cl", "2a", 0.1145, 0.0108, 0.8077], ["Cl", "2a", 0.5919, 0.4882, 0.7957], ["Cl", "2a", 0.615, 0.0153, 0.0579]]}}, "notes_on_the_results": {"notes": ["It was stopped before it finished."]}, "run_times": {"this_calculation": ["The learned potential PET-MAD, first guess at the structure, which DFT may not use (56 atoms): 25 s on 4 vCPUs (AMD EPYC).", "VASP, AM05 single point, 2 runs (56 atoms, 9 k-points, spin-polarised, light settings): 74 min to 1.8 h each on 32 vCPUs (AMD EPYC).", "The learned potential PET-OMat, finite-difference Hessian to precondition DFT's relaxation, 2 runs (56 atoms): 27 to 40 s each on 4 vCPUs (AMD EPYC).", "VASP, AM05 relaxation, unfinished, 2 runs (56 atoms, spin-polarised): 5.0 h (32 k-points) and 5.0 h (12 k-points) on 32 vCPUs (AMD EPYC).", "Together these used 418 vCPU-hours."]}}